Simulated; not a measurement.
{"formula": "EuAg2Zn3", "space_group": "P6/mmm", "property": "orbital make-up of the electronic states", "method": {"name": "r²SCAN, with Löwdin's projections of the states", "program": "our DFT code", "known_error": "In our tests on 61 crystals, our DFT code and VASP agreed within 0.05 eV on a centre and 1 point on a share nine times in ten, but another choice of orbitals often changes a share by 10 to 60% of itself, and typically moves a centre by 0.1 eV, or by 0.3 for an early metal's d and 0.7 for a metal's p."}, "notes": ["Our DFT code projects the states on free atoms' orbitals, made orthogonal by Löwdin's method, and our own script averages over energy, so counts and shares are approximate.", "A shell's centre is the mean energy of the middle 80% of its filled states, over all its element's atoms, and its marks are the means around their 10% and 90% points. Its count includes its share of the bonds, so a formally empty shell has one too.", "In our tests against measurement (in arXiv:1505.05245 and arXiv:2007.11150), r²SCAN put the d states of Zn and Cd 1.6 to 3.2 eV too high.", "Energies are from the Fermi level, and states are counted down to −12 eV, or −17 for Eu 5d and Zn 3d. A shell may have gaps between its marks, so its centre is a mean and needn't be a level. Weight in a distant band can pull a mark far out, and the centre too.", "Densities of states are of both spins, and are converged to about 5%, except beside narrow peaks and in dips. Those at the Fermi level are averaged over about 0.1 eV, so beside a steep edge they take in its tail.", "The d shell of Eu is wide enough to take in part of the neighbours' states, so its weight in the filled states and at the Fermi level can be too high.", "These states are calculated without spin–orbit coupling, which would split Eu 4f.", "The remaining notes are on the crystal's structure and ground state.", "r²SCAN puts Eu's filled 4f levels too high, which narrows the gap of a compound of divalent Eu or closes it, and its volume can be 5% too small.", "r²SCAN can choose the wrong magnetic order in a metal."], "caution": "Some of these results are doubtful; see the notes after them.", "values": {"filled_shells": {"Eu 5d": {"electrons_per_atom": 2.2, "centre_eV": -2.52, "lower_mark_eV": -6.7, "upper_mark_eV": -0.3}, "Eu 4f": {"electrons_per_atom": 6.8, "centre_eV": -0.38, "lower_mark_eV": -0.5, "upper_mark_eV": -0.3}, "Ag 4d": {"electrons_per_atom": 9.8, "centre_eV": -5.33, "lower_mark_eV": -6.4, "upper_mark_eV": -4.5}, "Zn 3d": {"electrons_per_atom": 10.0, "centre_eV": -7.52, "lower_mark_eV": -7.9, "upper_mark_eV": -6.9}}, "states_at_the_fermi_level_per_eV_per_atom": 0.55, "mean_states_per_eV_per_atom_in_ranges_from_the_fermi_level": {"−1.5 to 0 eV": 1.11, "−0.3 to 0 eV": 0.96, "0 to 0.3 eV": 0.52, "0 to 1.5 eV": 0.37}, "shares_at_the_fermi_level_percent": {"Eu 5d": 29, "Eu 4f": 23, "Ag 4d": 3, "Zn 3d": 1, "the rest": 44}, "states_at_the_fermi_level_per_eV_per_atom_of_its_element": {"Eu 5d": 0.96, "Eu 4f": 0.77, "Ag 4d": 0.045, "Zn 3d": 0.007}}, "structure": {"cell": {"a": 5.44, "c": 4.442}, "sites": [["Eu", "1a", 0, 0, 0], ["Ag", "2c", "1/3", "2/3", 0], ["Zn", "3g", 0.5, 0, 0.5]], "relaxed_in": "r²SCAN", "starting_structure": "a calculated one from the Open Quantum Materials Database"}, "ground_state": {"method": "r²SCAN", "program": "our DFT code", "energy_above_hull_meV_per_atom": 1, "magnetic_order": "ferromagnetic", "kind_of_order_is_decided_in_this_method": false}, "notes_on_the_results": {"notes": ["Within 1.5 eV of the Fermi level the density of states, per eV and atom and averaged over about 0.1 eV, is highest (4.92) at −0.40 eV. It stays above half of that from −0.47 to −0.28 eV. Within 1.5 eV of the Fermi level it is lowest (0.24) at the upper end of that range.", "The rest of the states lies in shells that aren't named, such as most elements' outer s, or in no orbital, as between the atoms. At the Fermi level it is so large that the named shells are a poor description. Most metals' empty p shells aren't projected on, so their neighbours' counts and shares take in part of that weight.", "The remaining notes are on the crystal's structure and ground state.", "The magnetic order is undecided, since the lowest states are too close to rank with confidence."]}, "run_times": {"this_property": ["Our DFT code, r²SCAN single point with density of states (6 atoms, 8×8×8 k-mesh, 2,940-point k-mesh for the density of states, spin-polarised): 31 s on 16 vCPUs (Intel Xeon)."]}}